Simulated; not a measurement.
{"formula": "NaGe2N3", "space_group": "Cmc2_1", "property": "Raman spectrum", "method": {"name": "harmonic modes at Γ, from force constants, Born charges and Raman tensors by perturbation theory in r²SCAN, with Placzek's formula for a powder's areas at 532 nm and 300 K, off resonance", "program": "The DFT code, with our own scripts for the modes, their symmetries and their areas", "known_error": "In our tests on 40 insulators, half of 110 measured Raman lines were met within 1.4%, and nine in ten within 7%; the line of largest area was the one that is measured strongest in 8 of 10 crystals (whose spectra we took from memory), and no efficiency was set against a measured one."}, "notes": ["Strongest means of largest area. Widths aren't calculated, and a narrow line may stand taller.", "Only a few kinds of bond are examined in naming a mode's motion, so it may also stretch others.", "Stability away from Γ wasn't calculated.", "The remaining notes are on the crystal's structure and ground state.", "The gap in r²SCAN is typically 20 to 30% too narrow, by our tests."], "caution": "Some of these results are doubtful; see the notes after them.", "structure": {"cell": {"a": 9.873, "b": 5.778, "c": 5.124}, "sites": [["Na", "4a", 0, 0.1623, 0], ["Ge", "8b", 0.1681, 0.3434, 0.4676], ["N", "4a", 0, 0.243, 0.5371], ["N", "8b", 0.2091, 0.3679, 0.1125]], "relaxed_in": "r²SCAN", "starting_structure": "a calculated one from the Materials Project"}, "values": {"lines_allowed_by_symmetry": 33, "strongest_line_cm-1": 269, "strongest_line_percent_of_area": 32, "strongest_line_efficiency_1e-9_per_cm_per_sr": 130, "total_efficiency_1e-9_per_cm_per_sr": 390, "lines": [{"frequency_cm-1": 156, "symmetry": "A1", "area_percent_of_strongest": 9, "kinetic_energy_and_motion": "Ge 65%, Na 18%, N 18%"}, {"frequency_cm-1": 163, "symmetry": "A2", "area_percent_of_strongest": "<1", "kinetic_energy_and_motion": "Ge 56%, Na 31%"}, {"frequency_cm-1": 188, "symmetry": "A1", "area_percent_of_strongest": 4, "kinetic_energy_and_motion": "Na 85%"}, {"frequency_cm-1": 206, "symmetry": "B2", "area_percent_of_strongest": "<1", "kinetic_energy_and_motion": "Na 87%"}, {"frequency_cm-1": 212, "symmetry": "A2", "area_percent_of_strongest": 8, "kinetic_energy_and_motion": "Na 59%, Ge 37%"}, {"frequency_cm-1": 217, "symmetry": "B2", "area_percent_of_strongest": 2, "kinetic_energy_and_motion": "Na 75%, Ge 17%"}, {"frequency_cm-1": 228, "symmetry": "B1", "area_percent_of_strongest": "<1", "kinetic_energy_and_motion": "Na 73%, Ge 25%"}, {"frequency_cm-1": 242, "symmetry": "A1", "area_percent_of_strongest": 44, "kinetic_energy_and_motion": "Na 51%, N 26%, Ge 23%"}, {"frequency_cm-1": 245, "symmetry": "B1", "area_percent_of_strongest": "<1", "kinetic_energy_and_motion": "Ge 80%, Na 15%"}, {"frequency_cm-1": 246, "symmetry": "A2", "area_percent_of_strongest": "<1", "kinetic_energy_and_motion": "Ge 95%"}, {"frequency_cm-1": 259, "symmetry": "B2", "area_percent_of_strongest": "<1", "kinetic_energy_and_motion": "N 63%, Ge 36%"}, {"frequency_cm-1": 269, "symmetry": "A1", "area_percent_of_strongest": 100, "kinetic_energy_and_motion": "N 50%, Na 29%, Ge 21%"}, {"frequency_cm-1": 298, "symmetry": "A2", "area_percent_of_strongest": 3, "kinetic_energy_and_motion": "Ge 69%, N 22%"}, {"frequency_cm-1": 307, "symmetry": "B2", "area_percent_of_strongest": 1, "kinetic_energy_and_motion": "Ge 47%, N 37%, Na 16%"}, {"frequency_cm-1": 316, "symmetry": "A1", "area_percent_of_strongest": 5, "kinetic_energy_and_motion": "N 86%"}, {"frequency_cm-1": 340, "symmetry": "B1", "area_percent_of_strongest": 4, "kinetic_energy_and_motion": "Ge 98%"}, {"frequency_cm-1": 343, "symmetry": "B2", "area_percent_of_strongest": "<1", "kinetic_energy_and_motion": "N 63%, Ge 28%"}, {"frequency_cm-1": 359, "symmetry": "A1", "area_percent_of_strongest": 10, "kinetic_energy_and_motion": "Ge 56%, N 44%"}, {"frequency_cm-1": 382, "symmetry": "A2", "area_percent_of_strongest": 6, "kinetic_energy_and_motion": "N 71%, Ge 28%"}, {"frequency_cm-1": 390, "symmetry": "B1", "area_percent_of_strongest": "<1", "kinetic_energy_and_motion": "N 88%"}, {"frequency_cm-1": 400, "symmetry": "B2", "area_percent_of_strongest": "<1", "kinetic_energy_and_motion": "Ge 59%, N 41%"}, {"frequency_cm-1": 511, "symmetry": "B2", "area_percent_of_strongest": 12, "kinetic_energy_and_motion": "N 76%, Ge 23%"}, {"frequency_cm-1": 523, "symmetry": "A1", "area_percent_of_strongest": 69, "kinetic_energy_and_motion": "N 72%, Ge 27%"}, {"frequency_cm-1": 668, "symmetry": "A1", "area_percent_of_strongest": 8, "kinetic_energy_and_motion": "N 87%; stretches Ge–N"}, {"frequency_cm-1": 703, "symmetry": "B1", "area_percent_of_strongest": "<1", "kinetic_energy_and_motion": "N 92%; stretches Ge–N"}, {"frequency_cm-1": 710, "symmetry": "B2", "area_percent_of_strongest": "<1", "kinetic_energy_and_motion": "N 89%; stretches Ge–N"}, {"frequency_cm-1": 731, "symmetry": "A2", "area_percent_of_strongest": "<1", "kinetic_energy_and_motion": "N 96%; stretches Ge–N"}, {"frequency_cm-1": 749, "symmetry": "A1", "area_percent_of_strongest": 3, "kinetic_energy_and_motion": "N 94%; stretches Ge–N"}, {"frequency_cm-1": 789, "symmetry": "A2", "area_percent_of_strongest": 5, "kinetic_energy_and_motion": "N 94%; stretches Ge–N"}, {"frequency_cm-1": 794, "symmetry": "B1", "area_percent_of_strongest": 2, "kinetic_energy_and_motion": "N 96%; stretches Ge–N"}, {"frequency_cm-1": 796, "symmetry": "B2", "area_percent_of_strongest": 2, "kinetic_energy_and_motion": "N 98%; stretches Ge–N"}, {"frequency_cm-1": 922, "symmetry": "B1", "area_percent_of_strongest": "<1", "kinetic_energy_and_motion": "N 95%; stretches Ge–N"}, {"frequency_cm-1": 923, "symmetry": "A2", "area_percent_of_strongest": 6, "kinetic_energy_and_motion": "N 95%; stretches Ge–N"}], "optical_modes_by_where_symmetry_allows_them": {"Raman": "8A2", "Raman and infrared": "9A1 + 7B1 + 9B2"}, "mean_electronic_permittivity": 4.67}, "ground_state": {"method": "r²SCAN", "program": "dft", "energy_above_hull_meV_per_atom": 0, "magnetic_order": "none"}, "notes_on_the_results": {"notes": ["The line at 523 cm⁻¹ is 69% as strong as the strongest, so the calculation's error could make them change places.", "In the vibration at 269 cm⁻¹, with the largest move of an atom taken as 0.1 Å, the first-order changes of length include 0.00 to +0.03 Å for Ge–N (1.79 to 1.87 Å long, and changing most at 1.87) and −0.15 to +0.07 Å for Na–N (2.35 to 2.79 Å long, and changing most at 2.45).", "For the three strongest lines, the sites with at least 15% of the kinetic energy are: N2 (36%), Na (29%) and Ge (21%) in the A1 line at 269 cm⁻¹; N1 (71%) and Ge (27%) in the A1 line at 523 cm⁻¹; Na (51%) and Ge (23%) in the A1 line at 242 cm⁻¹. An element's sites are numbered in the structure's order.", "Polar modes are given at their transverse frequencies, with only the Raman area that is scattered within about 15 cm⁻¹ of those. Their longitudinal and oblique waves scatter at other frequencies, up to 996 cm⁻¹, and are left out of the lines, the total and the shares."]}, "run_times": {"this_property": ["r²SCAN DFPT Γ-point phonons, permittivity and Born charges with their ground state (12 atoms, 72 k-points, further k-points of its own for the field's response): 3.6 min on 4 vCPUs (AMD EPYC 7571).", "r²SCAN DFPT Raman tensors and χ⁽²⁾ with their ground state (12 atoms, 3×3×3 k-mesh, 80-point k-mesh for the density and further k-points of its own for the field's response): 77 s on 16 vCPUs (AMD EPYC).", "Together these used 35 vCPU-minutes."]}}